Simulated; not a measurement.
{"formula": "TiPd5Si", "space_group": "P4/mmm", "property": "phonon-limited electrical resistivity", "method": {"name": "An attempt at harmonic phonons and their coupling to the electrons by linear response in r²SCAN, without spin–orbit coupling, and then at the Boltzmann equation, whose result our own script scales to the converged plasma energy", "program": "dft", "known_error": "In our tests it gave 0.35 to 1.6 times the measured resistivities of 37 compounds, and typically 0.85 times."}, "notes": ["The DFT code relaxed the crystal again in r²SCAN, where its volume is the same. Linear response gave its harmonic phonons and their coupling to the electrons, on a mesh that stands for a supercell 12 Å wide. The electrons' smearing of 0.4 eV, with which the phonons were calculated, can hide a weak charge-density wave. For the sums over the Fermi surface, the phonons and their coupling were interpolated onto a much denser mesh."], "caution": "Some of these results are doubtful; see the notes after them.", "values": {"resistivity_300K_microohm_cm": null}, "structure": {"cell": {"a": 3.927, "c": 6.777}, "sites": [["Ti", "1a", 0, 0, 0], ["Pd", "1c", 0.5, 0.5, 0], ["Pd", "4i", 0, 0.5, 0.2861], ["Si", "1d", 0.5, 0.5, 0.5]], "relaxed_in": "r²SCAN", "starting_structure": "a calculated one from the Alexandria database"}, "ground_state": {"method": "r²SCAN", "program": "dft", "energy_above_hull_meV_per_atom": 0, "magnetic_order": "antiferromagnetic", "kind_of_order_is_decided_in_this_method": false}, "notes_on_the_results": {"notes": ["No value is given. The ground state has moments, which a run in PBEsol didn't keep, and this calculation is of the crystal without them.", "The run's numbers follow all the same. They may be far off.", "By the Boltzmann equation, phonons give a perfect crystal 27.7 μΩ cm at 300 K, as the inverse of its mean conductivity. It is 27.2 in the plane of a and b, and 28.9 along c.", "Carriers, in r²SCAN: a plasma energy of 2.75 eV, 0.37 states per eV per atom at the Fermi level, and a root mean square speed of 0.34 × 10⁶ m/s. The plasma energy is a root mean square over directions. It is 2.82 in the plane of a and b, and 2.61 along c.", "Scattering: λ = 0.15, and λ_tr = 0.21 with each collision counted by how much it turns the current. Half of λ_tr comes from phonons under 19.8 meV. The lifetime, by Drude's formula, is 23.3 fs.", "In μΩ cm, the resistivity is 1207 λ_tr over the square of the plasma energy in eV, times 0.94 for how fully 300 K excites the phonons, and times 0.87 for the rest: the current favours the states that scatter least, and the bands change within kT of the Fermi level. With only the temperature and the phonons' excitation changed, as in Ziman's formula, it rises by 0.370% per K at 300 K, and falls to 3.90 μΩ cm at 77 K, where that formula errs high. Half of the resistivity at 77 K comes from phonons under 16.0 meV.", "The mean free path, weighted by the current, is 14.5 nm. A square wire 8 nm wide along a, the best of three directions at right angles, would have 59.7 μΩ cm, if its walls scatter every electron diffusely. Wires in other directions may differ: in our two tests on cubic metals, they gave up to 7% more in NiAl, and about twice as much in ReO₃.", "By Drude's formula, the resistivity is scaled from the plasma energy on the Fermi surface's mesh to the converged one. The mean free path isn't scaled, and its change with the mesh isn't given. With an eighth of the points on the mesh for the Fermi surface, the resistivity comes out 1% lower, and the wire's differs by under 1%. The full mesh's density of states is within 3% of the converged one. The phonons' own mesh wasn't refined. At q = (0.5, 0, 0), q = (0.5, 0, 0.5), q = (0.5, 0.5, 0) and q = (0.5, 0.5, 0.5) in the reciprocal axes of the cell that is given, where a distortion would double the primitive cell, the phonons are merely interpolated, so an instability there could be missed.", "The remaining notes are on the crystal's structure and ground state.", "The magnetic order is undecided, since the lowest states are too close to rank with confidence. DFT often gives a metal weak moments that the real one lacks, so this one's may not be real."]}, "run_times": {"this_property": ["r²SCAN single point, 2 runs (7 atoms): 4 s (96 k-points) and 9 s (810 k-points) on 4 vCPUs.", "r²SCAN relaxation (7 atoms, 384 k-points, 4 steps): 7 s on 4 vCPUs (Intel Xeon 6975P-C).", "r²SCAN DFPT electron–phonon coupling with its ground state, Boltzmann resistivity and Eliashberg equations (7 atoms, 486 k-points, 18-point q-mesh, 9,216-point fine k- and q-mesh): 3.9 min on 60 vCPUs (AMD EPYC).", "Together these used 3.9 vCPU-hours."]}}